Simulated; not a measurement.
{"formula": "Ca2Cu3Ge", "space_group": "P6_3/mmc", "property": "electric field gradients and quadrupole couplings", "method": {"name": "r²SCAN", "program": "dft", "known_error": "In our tests on 74 crystals, 83 quadrupole couplings of various elements lay typically 10% from the measured ones, and within 25% four times in five, though small ones can be far off."}, "notes": ["The gradients are for atoms at rest. Vzz is the tensor's principal value of largest size. A coupling is the size of eQVzz/h, for the isotope's tabulated quadrupole moment Q (Stone, IAEA, INDC(NDS)-0833, 2021)."], "caution": "Some of these results are doubtful; see the notes after them.", "values": {"sites": {"Ca": {"Vzz_1e21_V_per_m2": -0.29, "asymmetry": 0.0, "isotope": "43Ca", "quadrupole_coupling_size_MHz": 0.287, "highest_NQR_line_MHz": 0.062}, "Cu": {"Vzz_1e21_V_per_m2": -2.85, "asymmetry": 0.67, "Vzz_axis": "at right angles to c", "isotope": "63Cu", "quadrupole_coupling_size_MHz": 15.2, "highest_NQR_line_MHz": 8.13}, "Ge": {"Vzz_1e21_V_per_m2": 4.27, "asymmetry": 0.0, "isotope": "73Ge", "quadrupole_coupling_size_MHz": 20.2, "highest_NQR_line_MHz": 3.37}}}, "structure": {"cell": {"a": 5.337, "c": 8.47}, "sites": [["Ca", "4f", "1/3", "2/3", 0.0562], ["Cu", "6h", 0.8331, 0.6662, 0.25], ["Ge", "2a", 0, 0, 0]], "relaxed_in": "r²SCAN", "starting_structure": "a guess, made by putting other elements into another crystal's structure, and relaxing or resizing it with learned potentials"}, "ground_state": {"method": "r²SCAN", "program": "dft", "energy_above_hull_meV_per_atom": 89, "magnetic_order": "none"}, "notes_on_the_results": {"notes": ["By Löwdin's projections, Cu's d orbitals hold 9.75 electrons, and dxy + dx²−y² − (dxz + dyz)/2 − dz² is −0.01, with z along the axis of Vzz. These counts move charge from anions to cations, so they compare only between sites with like neighbours, and to about 0.03 electron. A positive imbalance makes Vzz more positive, but uneven p orbitals, which aren't counted, often outweigh it.", "At Ca and Ge, a coarser mesh of k-points may change the gradient by up to a quarter, or by 0.04 × 10²¹ V/m² where it is small."]}, "run_times": {"this_property": ["r²SCAN single point with electric field gradients (12 atoms, 1,152 k-points): 12 s on 16 vCPUs (AMD EPYC).", "r²SCAN single point with electric field gradients (12 atoms, 486 k-points): 11 s on 4 vCPUs (AMD EPYC).", "r²SCAN single point (12 atoms, 486 k-points): 20 s on 4 vCPUs (AMD EPYC).", "Together these used 5.3 vCPU-minutes."]}}